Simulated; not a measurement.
{"formula": "CuTe2I", "space_group": "P2_1/c", "property": "surface energy and band edges", "of": {"face": "(1 0 -2)", "termination": "CuI, with Te at 0.15 Å beneath it as cut"}, "method": {"name": "r²SCAN+rVV10 on a slab, with HSE06 for the band edges that are marked so", "program": "dft", "known_error": "In our tests on ten faces, ionisation energies were on average 0.4 eV off in HSE06 and 0.8 in r²SCAN, and up to 1.1 and 1.7 too low (MgO), and seven faces' affinities 0.3 and 0.4 eV off on average, and up to 0.9 and 1.2; the surface energy is untested."}, "notes": ["Layers, chains or molecules can stay where the learned potential left them, with forces under the limit, so the outer atoms' moves are unsure.", "The cut breaks 4.9 Cu–I (2.61 Å) bonds per nm², for the two new faces together.", "The slab is bare and stoichiometric. A learned potential (PET-OMat) chose its cut and starting positions, from which r²SCAN+rVV10 relaxed it, with its middle held. A reconstruction may have been missed.", "The values leave out spin–orbit coupling.", "The remaining notes are on the crystal's structure and ground state.", "r²SCAN+rVV10 puts Cu's and Ag's filled d levels too high, so such a compound's gap is typically 0.6 to 1.1 eV too narrow, and can close."], "caution": "The crystal's structure or ground state is in some doubt; see the notes after the results.", "values": {"surface_energy_J_per_m2": 0.31, "ionisation_energy_eV": 5.6, "electron_affinity_eV": 4.72, "ionisation_energy_hse06_eV": 6.01, "electron_affinity_hse06_eV": 4.55, "gap_at_face_eV": 0.88, "tensile_surface_stress_averaged_over_directions_N_per_m": 0.3, "outer_atoms_move_out_from_slab_middle_A": {"Cu": -0.6, "I": 0.22}}, "structure": {"cell": {"a": 8.658, "b": 5.013, "c": 12.852, "beta": 115.95}, "sites": [["Cu", "4e", 0.1909, 0.1422, 0.2507], ["Te", "4e", 0.2819, 0.0076, 0.646], ["Te", "4e", 0.42, 0.7063, 0.854], ["I", "4e", 0.0936, 0.1054, 0.8896]], "relaxed_in": "r²SCAN+rVV10", "starting_structure": "a measured one from the Crystallography Open Database", "slab": {"atoms": 48, "thickness_A": 18.3, "surface_cell": {"a": 5.01, "b": 16.44, "gamma": 90.0}}}, "ground_state": {"method": "r²SCAN+rVV10", "program": "dft", "energy_above_hull_meV_per_atom": 0, "magnetic_order": "none"}, "notes_on_the_results": {"notes": ["The remaining notes are on the crystal's structure and ground state.", "Learned potentials relaxed some other structures of this formula and put them higher, and DFT didn't calculate them, so one may still be lower."]}, "run_times": {"this_property": ["The learned potential PET-OMat, first guess at the structure, which DFT may not use (16 atoms): 15 s on 4 vCPUs (Intel Xeon).", "The learned potential PET-OMat, screening and relaxations of candidate slabs, 3 runs (at most 128 atoms): from 32 s (1 face) to 8.5 min (14 faces) on 16 vCPUs, summing to 10 min.", "r²SCAN+rVV10 relaxation in a fixed cell, 6 runs (cell with vacuum): from 33 s (32 atoms, 15 k-points, 2 steps) to 1.8 min (48 atoms, 10 k-points, 2 steps) on 16 vCPUs, summing to 6.3 min.", "r²SCAN+rVV10 single point, 10 runs: from 16 s (16 atoms, 90 k-points) to 54 s (48 atoms, 18 k-points, cell with vacuum) on 16 vCPUs, summing to 5.1 min.", "r²SCAN+rVV10 single point, 2 runs (cell with vacuum): 34 s (16 atoms, 8 k-points) and 79 s (32 atoms, 4 k-points) on 4 vCPUs (Intel Xeon).", "r²SCAN+rVV10 single point with band energies, 4 runs: from 11 s (16 atoms, 50 k-points, bands at 1 k-point) to 2.1 min (48 atoms, 12 k-points, bands at 18 k-points, cell with vacuum) on 16 vCPUs, summing to 5.2 min.", "r²SCAN+rVV10 single point with band energies (16 atoms, 36 k-points, bands at 1 k-point): 44 s on 4 vCPUs (Intel Xeon).", "HSE06 single point with band energies (16 atoms, 36 k-points, bands at 7 k-points): 51 s on 32 vCPUs (AMD EPYC).", "HSE06 single point, 3 runs (cell with vacuum): from 61 s (16 atoms, 8 k-points) to 3.3 min (32 atoms, 4 k-points) on 16 vCPUs (Intel Xeon), summing to 7.1 min.", "Together these used 9.8 vCPU-hours.", "These runs were for 3 cuts of its faces together."]}}